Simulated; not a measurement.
{"formula": "ZnMn2(PO4)2", "space_group": "C2/c", "property": "electric field gradients and quadrupole couplings", "method": {"name": "r²SCAN+U (U = 1.7 eV on Mn)", "program": "dft", "known_error": "In our tests on 74 crystals, none a known magnet or with a U, 83 quadrupole couplings lay typically 10% from the measured ones, but small ones can be far off, and in four salts with nearly degenerate d orbitals Fe's Mössbauer splittings were mostly 1.6 to 3 times too large."}, "notes": ["The gradients are for atoms at rest. Vzz is the tensor's principal value of largest size. A coupling is the size of eQVzz/h, for the isotope's tabulated quadrupole moment Q (Stone, IAEA, INDC(NDS)-0833, 2021). A site's number counts its element's sites in the structure's order.", "The gradients are those of the magnetic state, whose order, uneven filling of the orbitals or slight distortion can give a site a gradient or an asymmetry that the structure's symmetry forbids. Where it makes a site's atoms differ, the largest is given. An NQR line leaves out the hyperfine field of that order, which would split it.", "The remaining notes are on the crystal's structure and ground state.", "In our tests on oxides of divalent Mn or Ni, the gap in r²SCAN with a U was mostly too narrow, by up to 1.8 eV.", "r²SCAN+U can choose the wrong magnetic order, or give one to a crystal that really has none."], "caution": "Some of these results are doubtful; see the notes after them.", "structure": {"cell": {"a": 15.92, "b": 4.918, "c": 17.08, "beta": 115.59}, "sites": [["Zn", "8f", 0.2374, 0.066, 0.1666], ["Mn", "4a", 0, 0, 0], ["Mn", "4e", 0, 0.6912, 0.25], ["Mn", "8f", 0.1358, 0.4272, 0.9631], ["P", "8f", 0.1013, 0.4717, 0.6329], ["P", "8f", 0.1565, 0.052, 0.3773], ["O", "8f", 0.0123, 0.4754, 0.6471], ["O", "8f", 0.0788, 0.35, 0.0519], ["O", "8f", 0.1049, 0.0387, 0.7839], ["O", "8f", 0.1019, -0.0084, 0.9326], ["O", "8f", 0.1221, 0.1799, 0.6124], ["O", "8f", 0.1838, 0.3568, 0.3841], ["O", "8f", 0.1872, 0.4094, 0.2104], ["O", "8f", 0.2446, 0.1313, 0.9186]], "relaxed_in": "r²SCAN+U (U = 1.7 eV on Mn)", "starting_structure": "a calculated one from the Materials Project"}, "values": {"sites": {"Zn": {"Vzz_1e21_V_per_m2": -2.43, "asymmetry": 0.82, "isotope": "67Zn", "quadrupole_coupling_size_MHz": 7.17, "highest_NQR_line_MHz": 1.95}, "Mn1": {"Vzz_1e21_V_per_m2": -6.54, "asymmetry": 0.87, "Vzz_axis": "at 17° to its shortest bond (to O)", "isotope": "55Mn", "quadrupole_coupling_size_MHz": 52.2, "highest_NQR_line_MHz": 14.1}, "Mn2": {"Vzz_1e21_V_per_m2": -4.15, "asymmetry": 0.55, "Vzz_axis": "at 65° to its shortest bond (to O)", "isotope": "55Mn", "quadrupole_coupling_size_MHz": 33.1, "highest_NQR_line_MHz": 9.43}, "Mn3": {"Vzz_1e21_V_per_m2": 6.44, "asymmetry": 0.66, "Vzz_axis": "at 87° to its shortest bond (to O)", "isotope": "55Mn", "quadrupole_coupling_size_MHz": 51.4, "highest_NQR_line_MHz": 14.4}, "P1": {"Vzz_1e21_V_per_m2": -0.87, "asymmetry": 0.7}, "P2": {"Vzz_1e21_V_per_m2": -2.05, "asymmetry": 0.22}, "O1": {"Vzz_1e21_V_per_m2": 9.13, "asymmetry": 0.53, "isotope": "17O", "quadrupole_coupling_size_MHz": 5.65, "highest_NQR_line_MHz": 1.61}, "O2": {"Vzz_1e21_V_per_m2": 9.55, "asymmetry": 0.45, "isotope": "17O", "quadrupole_coupling_size_MHz": 5.91, "highest_NQR_line_MHz": 1.71}, "O3": {"Vzz_1e21_V_per_m2": 7.88, "asymmetry": 0.36, "isotope": "17O", "quadrupole_coupling_size_MHz": 4.88, "highest_NQR_line_MHz": 1.43}, "O4": {"Vzz_1e21_V_per_m2": 8.74, "asymmetry": 0.57, "isotope": "17O", "quadrupole_coupling_size_MHz": 5.41, "highest_NQR_line_MHz": 1.54}, "O5": {"Vzz_1e21_V_per_m2": 9.07, "asymmetry": 0.72, "isotope": "17O", "quadrupole_coupling_size_MHz": 5.62, "highest_NQR_line_MHz": 1.56}, "O6": {"Vzz_1e21_V_per_m2": 8.2, "asymmetry": 0.68, "isotope": "17O", "quadrupole_coupling_size_MHz": 5.07, "highest_NQR_line_MHz": 1.42}, "O7": {"Vzz_1e21_V_per_m2": -9.37, "asymmetry": 0.94, "isotope": "17O", "quadrupole_coupling_size_MHz": 5.8, "highest_NQR_line_MHz": 1.55}, "O8": {"Vzz_1e21_V_per_m2": 8.03, "asymmetry": 0.53, "isotope": "17O", "quadrupole_coupling_size_MHz": 4.97, "highest_NQR_line_MHz": 1.42}}}, "ground_state": {"method": "r²SCAN+U", "program": "dft", "energy_above_hull_meV_per_atom": 42, "magnetic_order": "antiferromagnetic"}, "notes_on_the_results": {"notes": ["By Löwdin's projections, Mn1's d orbitals hold 5.18 electrons, and dxy + dx²−y² − (dxz + dyz)/2 − dz² is −0.03, with z along the axis of Vzz; Mn2's d orbitals hold 5.23 electrons, and dxy + dx²−y² − (dxz + dyz)/2 − dz² is −0.01, with z along the axis of Vzz; Mn3's d orbitals hold 5.21 electrons, and dxy + dx²−y² − (dxz + dyz)/2 − dz² is +0.03, with z along the axis of Vzz. These counts move charge from anions to cations, so they compare only between sites with like neighbours, and to about 0.03 electron. A positive imbalance makes Vzz more positive, but uneven p orbitals, which aren't counted, often outweigh it.", "Where the asymmetry is near 1, Vzz's sign and axis say little."]}, "run_times": {"this_property": ["r²SCAN+U single point with electric field gradients (104 atoms, 50 k-points, spin-polarised): 7.4 min on 32 vCPUs (Intel Xeon).", "r²SCAN+U single point (104 atoms, 50 k-points, spin-polarised): 9.7 min on 32 vCPUs (Intel Xeon).", "Together these used 9.1 vCPU-hours."]}}